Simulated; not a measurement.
{"formula": "Ba2GdNpO6", "space_group": "Fm-3m", "property": "magnetic ground state among collinear orders", "method": {"name": "r²SCAN", "program": "dft", "known_error": "On compounds of Ce, Yb and the actinides in our tests, it told rightly whether a magnet has a net moment or is an antiferromagnet in 29 of 41, and gave moments to 30 of 43 that have no magnetic order."}, "notes": ["The moments are spins alone, and a site's is that within a sphere whose radius is about 0.4 of its atom's shortest bond.", "A partly filled 5f shell has several states in r²SCAN, and a calculation can end in one that is up to 0.1 eV per atom above the lowest, with another gap and another ranking of the magnetic orders.", "The moments on neptunium are the spins alone, without the orbital moment, which opposes the spin and is usually as large or larger. The real moments on neptunium, and their order, may be quite different, or they may vanish.", "r²SCAN puts the filled 5f levels of neptunium too high and the empty ones too low, so the real gap may be much wider than r²SCAN's, as it was by 1.5 to 2 eV in our tests of three dioxides."], "caution": "Some of these results are doubtful; see the notes after them.", "structure": {"cell": {"a": 8.78}, "sites": [["Ba", "8c", 0.25, 0.25, 0.25], ["Gd", "4a", 0, 0, 0], ["Np", "4b", 0.5, 0.5, 0.5], ["O", "24e", 0.2573, 0, 0]], "relaxed_in": "r²SCAN", "starting_structure": "a guess, made by putting other elements into another crystal's structure, and relaxing or resizing it with learned potentials"}, "values": {"magnetic_order": "antiferromagnetic", "kind_of_order_is_decided_in_this_method": true, "net_moment_μB_per_formula_unit": 0.0, "site_moments_μB": {"Gd": [6.83, -6.83], "Np": [1.8, -1.8], "O": [0.03, -0.03]}, "list_of_orders_from_another_structure_or_filling": [{"order": "the ground state's order (spins opposed in half of the Np–Np pairs at 6.20 Å and half of the Gd–Np pairs at 4.38 Å)", "energy_meV_per_magnetic_atom": -191}, {"order": "spins opposed in 2/3 of the Np–Np pairs at 6.20 Å and 2/3 of the Gd–Np pairs at 4.38 Å", "energy_meV_per_magnetic_atom": -125}, {"order": "spins opposed in 2/3 of the Np–Np pairs at 6.20 Å and half of the Gd–Np pairs at 4.38 Å (0.2 to 1.8 μB on Np)", "energy_meV_per_magnetic_atom": -37}, {"order": "parallel spins", "energy_meV_per_magnetic_atom": 0}, {"order": "Gd opposed to Np (spins opposed in none of the Np–Np pairs at 6.20 Å and all of the Gd–Np pairs at 4.38 Å)", "energy_meV_per_magnetic_atom": 10.2}]}, "ground_state": {"method": "r²SCAN", "program": "dft", "energy_above_hull_meV_per_atom": 0}, "notes_on_the_results": {"notes": ["By their coarse meshes of k-points, the list's energies can be several meV off.", "Np spins are opposed in half of the Np–Np pairs at 6.21 Å and in all at 8.78 Å. Gd spins are opposed in half of the Gd–Gd pairs at 6.21 Å and in all at 8.78 Å. The spins form (111) layers 2.5 Å apart, two up and two down.", "This is the lowest state found from 14 collinear starts. The list's distances and energies, per Gd or Np atom, are from rougher runs with fewer k-points, on the structure to which parallel spins first relaxed. With the full k-points, this state lies 18.1 meV per Gd or Np atom below parallel spins. The list leaves out further states, from −25 up. In the list, the states at −37, 0 and +10.2 are metals.", "The starting structure's symmetry leaves electrons in a partly filled degenerate level, which this order's lower symmetry splits. Parallel spins weren't found with the same distortion, so the small difference between the two may hold more than a coupling of the spins.", "In its magnetic order, a distortion strains the crystal by up to 0.3% and shifts atoms by up to 0.04 Å, which is averaged out in the structure that is given.", "The list is from before parallel spins gained 176 meV per Gd or Np atom, so its differences hold much of that gain, and aren't couplings of the spins.", "Its bands and formation energy have no values with spin–orbit coupling, since the further runs for that didn't find the crystal's gap again, even without the coupling.", "The sizes of their spin moments in μB with the coupling, and in brackets without it, are: Gd 6.79 (6.83), Np 0.02 (1.83)."]}}